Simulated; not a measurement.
{"formula": "CeBi2O4Te", "space_group": "P4/mmm", "property": "plasma frequency and Fermi velocity", "method": {"name": "r²SCAN+U (U = 1 eV on Ce)", "program": "The DFT code and BoltzTraP2 26.3.1", "known_error": "In our tests on 28 metals, its plasma frequencies missed the measured ones by 13% in the median and were mostly too high, most of all in the magnets Fe and FeSn, at 1.7 and 2.6 times the measured."}, "notes": ["BoltzTraP2 interpolated the bands from 6060 irreducible k-points. The sums over the Fermi surface are at 300 K, without spin–orbit coupling. The plasma frequency is Drude's, unscreened. All electrons are taken to have one mean free path λ, which isn't calculated. Correlations that make electrons heavier are left out.", "These figures depend on the U, and this method can leave a real Mott insulator metallic.", "These are the figures of the magnetic order that is given, and can change much with that order.", "Where Ce's 4f states lie at the Fermi level, their correlation can make the real velocity and plasma frequency far lower.", "The remaining notes are on the crystal's structure and ground state.", "r²SCAN+U can choose the wrong magnetic order, or give one to a crystal that really has none."], "caution": "Some of these results are doubtful; see the notes after them.", "values": {"plasma_frequency_eV": 1.34, "rms_fermi_velocity_1e5_m_per_s": 1.78, "resistivity_times_mean_free_path_1e-16_ohm_m2": 90.1, "lowest_plasma_frequency_eV": 0.06, "highest_plasma_frequency_eV": 1.64, "resistivity_times_mean_free_path_along_best_axis_1e-16_ohm_m2": 60.3, "resistivity_times_mean_free_path_along_worst_axis_1e-16_ohm_m2": null, "spin_polarisation_of_current_percent": -8}, "structure": {"cell": {"a": 3.926, "c": 9.26}, "sites": [["Ce", "1a", 0, 0, 0], ["Bi", "2h", 0.5, 0.5, 0.2794], ["O", "4i", 0, 0.5, 0.1469], ["Te", "1b", 0, 0, 0.5]], "relaxed_in": "r²SCAN+U (U = 1 eV on Ce)", "starting_structure": "a calculated one from the Alexandria database"}, "ground_state": {"method": "r²SCAN+U", "program": "dft", "energy_above_hull_meV_per_atom": 19, "magnetic_order": "ferromagnetic", "kind_of_order_is_decided_in_this_method": false}, "notes_on_the_results": {"notes": ["The plasma frequency is 1.64 eV in the ab plane and 0.06 along c, with a root mean square of 1.34.", "The resistivity times λ is 60.3 × 10⁻¹⁶ Ω m² in the ab plane and 8500 along c, with a harmonic mean of 90.1. A product of over 999 isn't given as a value, since it is only rough, and the k-mesh's noise can make it far too low.", "The mean plasma frequency is 0.91 eV for the majority spin and 0.98 eV for the minority spin, which add in squares. In these sums the two spins have 0.36 and 0.03 states per eV and atom, with root-mean-square velocities of 1.26 and 4.63 × 10⁵ m/s. With one relaxation time, the current's spin polarisation is 8%, in favour of the minority spin.", "A plasma frequency under 0.2 eV may be mostly the k-mesh's noise.", "The remaining notes are on the crystal's structure and ground state.", "The magnetic order is undecided, since no order with opposed spins was tried.", "The crystal comes out as a metal with its U, which suits insulators: a U favours moments, and an order of charges or orbitals that would open a gap can be missed.", "Spin–orbit coupling takes the ground state's density of states at the Fermi level from 0.32 to 0.18 per eV per atom.", "The moments vanish in a run with spin–orbit coupling, so the magnetic order that is given may exist only without it."]}, "run_times": {"this_property": ["r²SCAN+U single point with band energies, 19 runs (8 atoms, 600 k-points, spin-polarised): from 33 s (bands at 320 k-points) to 1.8 min (bands at 865 k-points) on 16 vCPUs, summing to 19 min.", "BoltzTraP2, band interpolation and Boltzmann transport, 5 runs (8 atoms, 14 bands): from 11 s (72 irreducible k-points) to 50 s (2,256 irreducible k-points) on 4 vCPUs, summing to 1.7 min.", "BoltzTraP2, band interpolation and Boltzmann transport (8 atoms, 14 bands, 6,060 irreducible k-points): 3.6 min on 32 vCPUs (AMD EPYC).", "Together these used 7.1 vCPU-hours."]}}